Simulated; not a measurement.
{"formula": "La3Ga5SnO14", "space_group": "P321", "property": "point defect", "of": {"defect": "interstitial H"}, "method": {"name": "HSE06 supercell at one k-point, with the atoms held where r²SCAN left them after a search in PBEsol, and corrected for its size", "program": "VASP 6.6.1, with our DFT code for the band gap and the permittivities, and pydefect 0.10.1 for the correction", "known_error": "Hydrogen's levels were 0.09 eV from measured ones on average in eight semiconductors, though in wide gaps it came out deep where a shallow state is also seen."}, "notes": ["VASP then ran HSE06 on three of the defect's structures and on the perfect cell, with the atoms held. Those are the states that were stable in r²SCAN or might become so, and the hybrid hasn't tested any other charge. The valence-band top is the perfect cell's highest level, moved by r²SCAN's step from its k-point to the true top, and the gap of 5.2 eV is HSE06's by our DFT code. These values leave out spin–orbit coupling, which hardly changes the ground state's gap.", "Only its likeliest places were calculated, so a lower one may have been missed. Only the nearest neighbours are listed, so longer bonds may be left out.", "The remaining notes are on the crystal's structure and ground state.", "The gap in r²SCAN is typically 20 to 30% too narrow, by our tests."], "caution": "Some of these results are doubtful; see the notes after them.", "values": {"host_band_gap_eV": 5.18, "stable_charges": [1, -1], "transition_levels": [{"charges": "+1/-1", "above_valence_band_eV": 4.0, "below_conduction_band_eV": 1.18}]}, "structure": {"cell": {"a": 8.281, "c": 5.167}, "sites": [["La", "3e", 0.4279, 0, 0], ["Ga", "2d", "1/3", "2/3", 0.4697], ["Ga", "3f", 0.7558, 0, 0.5], ["Sn", "1a", 0, 0, 0], ["O", "2d", "1/3", "2/3", 0.8191], ["O", "6g", 0.0828, 0.2266, 0.7585], ["O", "6g", 0.147, 0.6886, 0.3049]], "relaxed_in": "r²SCAN", "starting_structure": "a measured one from the Crystallography Open Database"}, "ground_state": {"method": "r²SCAN", "program": "our DFT code", "energy_above_hull_meV_per_atom": 0, "magnetic_order": "none"}, "notes_on_the_results": {"notes": ["By its imaginary polar vibration the perfect crystal would distort at 0 K, and these numbers are for the undistorted form.", "Charges from +1 to −1 were calculated, in a supercell of 69 atoms whose images lie 9.8 Å apart. There, at one mean-value k-point, away from Γ, VASP relaxed eleven defect structures with PBEsol, and then, with r²SCAN, the best at each charge that the defect held. A relaxation stops, often at its first step in the second functional, once it is predicted to gain under 4 meV more in the first or 8 meV in the second, and that gain is counted. One that runs out of steps may have up to 50 meV left. The size correction (after Kumagai and Oba) uses a static permittivity taken as 19 to 112 by axis. In our DFT code's perturbation theory with r²SCAN a polar vibration is imaginary, at 20i cm⁻¹, so the crystal has no static permittivity of its own, and that vibration is taken as real and very soft.", "As the Fermi level rises through the gap, the defect's charge goes from +1 to −1. (+1/−1) lies 4.00 eV above the valence-band top and 1.18 eV below the conduction-band bottom. It takes more than one electron at once (negative U), and there the charge 0 lies 1.17 eV higher by a hydrogen-like estimate.", "Counting from the valence-band top, the study from r²SCAN's energies, in the same gap, has (+1/−1) at 3.84 eV.", "At a charge of +1, it has 1 O at 1.03 Å. At a charge of −1, it has 1 Ga at 1.80 Å and 2 La at 2.34 to 2.67 Å.", "HSE06 often makes so wide a gap too narrow, by a few tenths of an eV or, in the widest, by over 2 eV, so levels may lie further from one edge or both than is given, and one just inside the true gap may be missed."]}, "run_times": {"this_property": ["Our DFT code, r²SCAN single point (23 atoms, 36 k-points): 14 s on 4 vCPUs (AMD EPYC).", "Our DFT code, HSE06 single point with band energies (23 atoms, 36 k-points, bands at 1 k-point): 1.8 min on 16 vCPUs (AMD EPYC).", "Our DFT code, r²SCAN single point with band energies (23 atoms, 72 k-points, bands at 4 k-points): 20 s on 4 vCPUs (AMD EPYC).", "Our DFT code, r²SCAN DFPT Γ-point phonons, permittivity and Born charges with their ground state (23 atoms, 36 k-points, further k-points of its own for the field's response): 80 s on 16 vCPUs (AMD EPYC).", "pydefect, finite-size charge corrections, 15 runs: 2 to 6 s each on 4 vCPUs, summing to 37 s.", "Its runs, timed or not, include those on the perfect crystal, and the semilocal search for the defect's structures."]}}